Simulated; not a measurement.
{"formula": "BaZr(BO3)2", "space_group": "R-3c", "property": "infrared spectrum", "method": {"name": "r²SCAN, from the harmonic vibrations at Γ and the Born charges", "program": "dft", "known_error": "In our tests of r²SCAN on 200 measured infrared and Raman lines of 41 crystals, half of the frequencies were within 1.6% and nine in ten within 7%, soft ones worst, but no intensity was compared with a measurement."}, "notes": ["By symmetry, the optical modes are 4A1g + 9Eg, seen in Raman spectra alone; 5A2u + 10Eu, seen in infrared spectra alone; and 5A1u + 5A2g, seen in neither.", "The lines are at their harmonic, transverse frequencies. Stability away from Γ wasn't calculated. Only some are described one by one, mostly the strongest. Intensities are areas, averaged over directions and for a mole of the formula as it's written. A relative one has the largest as 100, and is null where symmetry forbids the line. Brackets give the direction of the field that is absorbed. Only the main shares of the kinetic energy are given. A line with no motion named may still stretch bonds.", "The remaining notes are on the crystal's structure and ground state.", "The gap in r²SCAN is typically 20 to 30% too narrow, by our tests."], "values": {"infrared_active_lines": 15, "strongest_line_cm-1": 1232, "its_intensity_km_per_mol": 7118, "total_intensity_km_per_mol": 11291, "highest_polar_longitudinal_frequency_cm-1": 1400, "lines": [{"frequency_cm-1": 58, "symmetry": "Eu (⊥ c)", "relative_intensity": 0, "raman_active": false, "kinetic_energy": "O 46%, Zr 44%", "motion": "shifts BO₃ groups"}, {"frequency_cm-1": 309, "symmetry": "Eu (⊥ c)", "relative_intensity": 32, "raman_active": false, "kinetic_energy": "O 62%, Zr 36%", "motion": "stretches Zr–O"}, {"frequency_cm-1": 335, "symmetry": "A2u (∥ c)", "relative_intensity": 8, "raman_active": false, "kinetic_energy": "Zr 58%, O 33%"}, {"frequency_cm-1": 612, "symmetry": "Eu (⊥ c)", "relative_intensity": 2, "raman_active": false, "kinetic_energy": "O 87%", "motion": "bends BO₃ groups"}, {"frequency_cm-1": 719, "symmetry": "A2u (∥ c)", "relative_intensity": 5, "raman_active": false, "kinetic_energy": "B 80%, O 20%", "motion": "bends BO₃ groups"}, {"frequency_cm-1": 991, "symmetry": "A2u (∥ c)", "relative_intensity": 2, "raman_active": false, "kinetic_energy": "O 99%", "motion": "stretches B–O symmetrically"}, {"frequency_cm-1": 1232, "symmetry": "Eu (⊥ c)", "relative_intensity": 100, "raman_active": false, "kinetic_energy": "B 76%, O 24%", "motion": "stretches B–O antisymmetrically"}, {"frequency_cm-1": 1241, "symmetry": "Eu (⊥ c)", "relative_intensity": 2, "raman_active": false, "kinetic_energy": "B 76%, O 24%", "motion": "stretches B–O antisymmetrically"}, {"frequency_cm-1": 1253, "symmetry": "Eg", "relative_intensity": null, "raman_active": true, "kinetic_energy": "B 74%, O 26%", "motion": "stretches B–O antisymmetrically"}], "all_absorbing_lines_cm-1": [58, 79, 104, 197, 210, 235, 309, 329, 335, 608, 612, 719, 991, 1232, 1241], "their_relative_intensities": [0, 2, 2, 1, 2, 0, 32, 0, 8, 1, 2, 5, 2, 100, 2]}, "structure": {"cell": {"a": 5.173, "c": 34.043}, "sites": [["Ba", "6a", 0, 0, 0.25], ["Zr", "6b", 0, 0, 0], ["B", "12c", 0, 0, 0.1309], ["O", "36f", 0.0347, 0.459, 0.2968]], "relaxed_in": "r²SCAN", "starting_structure": "a measured one from the Crystallography Open Database"}, "ground_state": {"method": "r²SCAN", "program": "dft", "energy_above_hull_meV_per_atom": 0, "magnetic_order": "none"}, "notes_on_the_results": {"notes": ["The Born charges, as means over directions and each element's atoms, are 2.74 for Ba, 5.24 for Zr, 2.43 for B and −2.14 for O."]}, "run_times": {"this_property": ["r²SCAN DFPT Γ-point phonons, permittivity and Born charges with their ground state (20 atoms, 49 k-points): 4.3 min on 16 vCPUs (AMD EPYC)."]}}